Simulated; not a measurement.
{"formula": "MgZrFe4", "space_group": "F-43m", "property": "orbital make-up of the electronic states", "method": {"name": "r²SCAN, with Löwdin's projections of the states", "program": "our DFT code", "known_error": "In our tests on 61 crystals, our DFT code and VASP agreed within 0.05 eV on a centre and 1 point on a share nine times in ten, but another choice of orbitals often changes a share by 10 to 60% of itself, and typically moves a centre by 0.1 eV, or by 0.3 for an early metal's d and 0.7 for a metal's p."}, "notes": ["Our DFT code projects the states on free atoms' orbitals, made orthogonal by Löwdin's method, and our own script averages over energy, so counts and shares are approximate.", "A shell's centre is the mean energy of the middle 80% of its filled states, over all its element's atoms, and its marks are the means around their 10% and 90% points. Its count includes its share of the bonds, so a formally empty shell has one too.", "Energies are from the Fermi level, and states are counted down to −12 eV, or −17 for Zr 4d. A shell may have gaps between its marks, so its centre is a mean and needn't be a level. Weight in a distant band can pull a mark far out, and the centre too.", "Densities of states are of both spins, and are converged to about 5%, except beside narrow peaks and in dips. Those at the Fermi level are averaged over about 0.1 eV, so beside a steep edge they take in its tail.", "The rest of the states lies in shells that aren't named, such as most elements' outer s, or in no orbital, as between the atoms. Most metals' empty p shells aren't projected on, so their neighbours' counts and shares take in part of that weight.", "The remaining notes are on the crystal's structure and ground state.", "r²SCAN puts the magnetic metals Cr, Fe and Co too low in energy beside many of their compounds, so one that has been made can seem unstable, most of all where that element is among its competing phases.", "r²SCAN can give a metal moments that are too large, or that the real one lacks, and can choose the wrong order."], "values": {"filled_shells": {"Zr 4d": {"electrons_per_atom": 3.4, "centre_eV": -2.11, "lower_mark_eV": -4.2, "upper_mark_eV": -0.5}, "Fe 3d": {"electrons_per_atom": 6.8, "centre_eV": -2.28, "lower_mark_eV": -4.0, "upper_mark_eV": -0.7}}, "states_at_the_fermi_level_per_eV_per_atom": 1.1, "mean_states_per_eV_per_atom_in_ranges_from_the_fermi_level": {"−1.5 to 0 eV": 1.23, "−0.3 to 0 eV": 0.84, "0 to 0.3 eV": 0.72, "0 to 1.5 eV": 0.63}, "shares_at_the_fermi_level_percent": {"Fe 3d": 69, "Zr 4d": 13, "the rest": 18}, "states_at_the_fermi_level_per_eV_per_atom_of_its_element": {"Zr 4d": 0.89, "Fe 3d": 1.13}}, "structure": {"cell": {"a": 7.026}, "sites": [["Mg", "4a", 0, 0, 0], ["Zr", "4c", 0.25, 0.25, 0.25], ["Fe", "16e", 0.6241, 0.6241, 0.6241]], "relaxed_in": "r²SCAN", "starting_structure": "a calculated one from the Open Quantum Materials Database"}, "ground_state": {"method": "r²SCAN", "program": "our DFT code", "energy_above_hull_meV_per_atom": 71, "magnetic_order": "ferrimagnetic"}, "notes_on_the_results": {"notes": ["Within 1.5 eV of the Fermi level the density of states, per eV and atom and averaged over about 0.1 eV, is highest (1.90) at −1.00 eV. It stays above half of that from −1.73 to −0.53 eV, which reaches beyond those 1.5 eV. Within 1.5 eV of the Fermi level it is lowest (0.44) at −0.30 eV."]}, "run_times": {"this_property": ["Our DFT code, r²SCAN single point with density of states (6 atoms, 9×9×9 k-mesh, 16×16×16 k-mesh for the density of states, spin-polarised): 77 s on 4 vCPUs (Intel Xeon)."]}}